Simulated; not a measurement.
{"defect": "a dangling bond on As, backed by three Ga", "passivant": "Cl", "place": "1.1 Å into the GaAs from interface 2, the lower (110) face of GaAs under HfO₂", "stack": "HfO₂ on GaAs(110)", "series": ["one dangling bond's passivants (at H110, a dangling bond on As, backed by three Ga) in a stack of HfO₂ on GaAs(110), by the passivant", "Cl on the dangling bonds in a stack of HfO₂ on GaAs(110)"], "model": "The clean cell has 217 atoms and is 11.3 × 12.0 Å in the plane. It repeats 16 Å of GaAs and 11 Å of amorphous HfO₂, with no vacuum. The cell is a periodic stack of 16 Å of GaAs(110), at its own r²SCAN lattice in the plane, and 11 Å of amorphous HfO₂, of about 9.7 g/cm³. The channel's two faces have 10 As–Hf, 10 Ga–O, 2 Ga–H and 2 As–H bonds. The film has just enough oxygen to close every shell. The learned potentials NEP89 and PET-MAD melted the film and cooled it over about 160 ps, with restraints that kept the faces' chosen bonds, the layers and a small dipole, and kept it from crystallising. It was chosen from several such quenches for a clean gap and a weak field in the channel, in r²SCAN. r²SCAN made and undid 12 defects in it, to let it settle, and relaxed its atoms and its period. A real interface has many local structures, and this is only one model. Its faces' As was allowed to bond to the film's metal but not to O, which sets a large dipole. One As atom there is threefold. In HSE06 the film's bands, and probably its defects' levels with them, lie 1.1 eV lower against the channel than on a cation-terminated (001) face, and the barrier for electrons is 1.0 eV in place of 2.1.", "method": "Plane-wave PAW DFT in our DFT code, with waves that fade out about a cutoff of 510 eV and end at 561, the one k-point (¼, ¼, ¼) and 0.01 eV of Gaussian smearing. The meta-GGA r²SCAN and the screened hybrid HSE06 each relaxed all the atoms, at a fixed lattice. The learned potential PET-MAD, which knows no charge, relaxed 10 starts of the bare defect and 44 with the passivant, and proposed their forms. Rough neutral single points, and then the relaxed states' orbitals, suggested which charges could be stable with the Fermi level between about -1.6 and 2.4 eV on HSE06's scale below. No charge past ±4 was tried, nor past ±2 in a cell that differs from the clean one only by an O atom or an added H. r²SCAN relaxed the likeliest forms, and any that were built by rule, with the charge +1, 0 or −1 when bare and 0, −1 or −2 with the passivant. In each charge that the passivated one held, it also relaxed any new form among the lowest two that another learned potential found from those forms and 32 or more distortions. For the passivated defect that search had two rounds, whose starts and forms are counted together, repeats included. The second had more and other distortions, and handed up to twice as many forms to r²SCAN. HSE06 relaxed the lowest of them, and further starts. Each charge's lowest state was then solved again with a free spin and a search for lower electronic states. A charge counts only if it stays at the defect, and its periodic images are removed by this study's own solution of Komsa and Pasquarello's model for layered dielectrics. The single points are only of the charges that HSE06 holds. So small a cell can't show a shallow level. A layer's band edges are calculated apart, in the same functional on a k-mesh, and lined up by the potential at its inner atoms. They are the bulk material's, and lack a thin layer's confinement, though a monolayer's are those of the lone sheet. A crystal's have r²SCAN's shift from spin–orbit coupling, which nothing else has, and a glass's lie in the tails of its bands. No energy has vibrations or temperature.", "known_errors": "Against 10 measured activation energies of H₂'s reaction with dangling bonds and of the H's loss, with zero-point terms, HSE06 was 0.35 eV off on average (16% of their size). That missed our marks, but beat predicting no change between like cases. The others' mean misses were: HISS 0.36 eV (17%), r²SCAN 0.39 eV (18%). At the Si and Ge of a channel, its barriers counted from H₂ in the gas were on average 0.33 eV too low (21%), and its energies to free an H atom 0.48 eV too high (18%). Some of the measured barriers count from H₂ dissolved in the oxide, which could move that first error by 0.1 eV (6%) either way. Those are all in Si, SiGe, SiC or SiO₂, and no other material's, passivant's or step's energy was checked. r²SCAN's anharmonic X–H stretches were on average 2.6% from 12 measured ones, some of them on free surfaces. That failed our check, as it did no better between like cases than predicting no change. Against 10 measured levels of dangling bonds at Si and SiC under SiO₂, HSE06 was 0.58 eV off on average (28% of the gap). That failed our check, as it did no better between like cases than predicting no change. On Si its +1/0 levels were on average 0.31 eV too low (28%), and its 0/−1 levels 0.13 eV too high (12%). On SiC those of a C adatom over a second-layer C, which may not be the measured centre, were 2.01 eV too high (62%). Against 46 measured levels of main-group defects in bulk crystals, placed in the middle of such stacks' channels, HSE06 gave a value for 43, and was 0.13 eV off on average (7% of the gap). That missed our marks, but beat predicting no change between like cases. Against 24 measured levels of transition metals placed likewise, HSE06 was 0.18 eV off on average (13% of the gap). That passed our check. Against 9 measured levels in insulators, which are less surely assigned, HSE06 gave a value for 7, and was 0.54 eV off on average (8% of the insulator's calculated gap), mostly too low. That missed our marks, but beat predicting no change between like cases. Against 36 measured valence offsets at insulators, HSE06 was 0.73 eV off on average (36% of their size), mostly too low. That missed our marks, but beat predicting no change between like cases. HSE06's isotropic hyperfine couplings were a median of 22% from 9 measured ones. That missed our marks, but beat predicting no change between like cases. This stack's HSE06 barrier for holes from GaAs into amorphous HfO₂, as a mean over its interfaces, is 0.92 eV (38%) over the median of 3 laboratories' measurements, which span 0.8 eV. This stack's HSE06 barrier for electrons from the valence edge of GaAs into amorphous HfO₂, as a mean over its interfaces, is 1.04 eV (32%) under one laboratory's measurement. A 4×4 k-mesh moved r²SCAN's formation energies of seven defects by up to 0.03 eV (about 1%) in a stack on Si that is 12 Å wide, and a Si vacancy's by 0.18 eV (about 5%) in one of 11 Å. The search for forms had one round unless the method says two, and it can miss a lower one, above all in a glass. After one round, a harder search put some charge over 0.1 eV lower in r²SCAN in 18 of 70 random defects, by 0.55 eV on average (19% of those formation energies) and up to 1.3. After two, a third round did so in 8 of 50 others, by 0.47 eV on average (23% of those formation energies) and up to 1.0. A state with fewer than two unpaired electrons had our DFT code's light search for lower electronic states, and its standard one lowered none of 180 such states. In 139 defects, VASP's r²SCAN levels on the same structures differed by 0.02 eV on average (0.8% of the first layer's HSE06 gap). In 73 cases drawn at random, a wider search from another seed found a passivated form over 0.1 eV lower in r²SCAN for 21, by up to 3.44 eV (74% of its binding energy). In 69 cases, VASP's r²SCAN binding energy on the same structures differed by 0.03 eV on average (0.5%).", "notes": ["The stack was built round an H atom at this site, so a larger passivant may have less room than one that was there as the insulator grew.", "In each charge the search preferred forms in which the passivant stays as a cap on that atom. One with other bonds can be lower.", "In HSE06 the passivant isn't only a cap, as it also bonds to other atoms: in charge 0, Hf198. Such a charge's energies aren't those of one bond.", "In HSE06's charge −1 the passivant has left the defect's own atoms, and bonds to Hf140 and Hf198.", "In HSE06's charge −2 the passivant has left the defect's own atoms, and bonds to Hf140 and Hf198.", "Where a charge has rebonded, that goes into its binding and reaction energies too.", "At a level outside the gap of GaAs, one of the two charges would in time give its carrier to those bands. It stays at the defect here, since this thin cell's gap is wider or its own atoms hold it.", "With the passivant: In HSE06's charge −1 and −2 every held start rebonded, so that the defect left the site at which it was made, or spread into the glass. A level to a charge that stayed includes that rearrangement, which needn't be undone when the carrier returns.", "With the passivant: In r²SCAN charge 0 lies 0.18 eV lower, by its relaxation alone, once the defect has moved to a site nearby, which isn't counted here.", "With the passivant: In charge −1 it lies 0.3 Å into the amorphous HfO₂ from interface 2, the lower (110) face of GaAs under HfO₂.", "With the passivant: In charge −2 it lies 0.5 Å into the amorphous HfO₂ from interface 2, the lower (110) face of GaAs under HfO₂."], "conventions": "Edges, levels and orbitals count from each functional's own valence edge of GaAs, where that layer comes nearest to the bare defect. A built-in field makes that edge vary with depth, which moves any energy that changes the charge. A binding energy is what it takes to remove the passivant, and a reaction energy is negative where passivation gives energy off. An energy at an edge or at mid-gap has the Fermi level there in GaAs, and each defect in its lowest held charge. Atoms keep their numbers in the clean stack, added ones follow those, and z runs across the layers. Each near atom is at its periodic image nearest the defect, so a bond may cross the cell's edge. An IAO charge is an atom's charge in our DFT code's intrinsic atomic orbitals.", "band_edges_eV": {"HSE06": {"GaAs": {"valence": 0.0, "conduction": 1.25}, "amorphous HfO₂": {"valence": -3.11, "conduction": 2.44}}, "HISS": {"GaAs": {"valence": 0.0, "conduction": 1.62}, "amorphous HfO₂": {"valence": -3.54, "conduction": 2.82}}, "TASK": {"GaAs": {"valence": 0.0, "conduction": 1.56}, "amorphous HfO₂": {"valence": -2.75, "conduction": 2.57}}, "r²SCAN": {"GaAs": {"valence": 0.0, "conduction": 0.85}, "amorphous HfO₂": {"valence": -2.57, "conduction": 1.87}}, "G₀W₀ from HSE06, in the bulk crystal, on HSE06's scale, with no like correction to the defect's levels": {"known_error": "G₀W₀'s edges aren't shown to be better than the hybrids'. It has no vertex terms or vibrations, its gap of Si is 1.41 eV, or 26% over the 1.12 measured at room temperature, and a start from r²SCAN made seven crystals' gaps 6 to 15% narrower.", "GaAs": {"valence": -0.58, "conduction": 0.91}}}, "binding_energy_eV": {"against a free Cl atom": {"with both in charge 0": {"HSE06": 2.29, "HISS": 2.3, "r²SCAN": 2.51}, "with both in charge −1": {"HSE06": 2.64, "HISS": 2.8, "r²SCAN": 2.98}, "at the valence edge": {"HSE06": 2.52, "HISS": 2.47, "r²SCAN": 2.98}, "at mid-gap": {"HSE06": 2.82, "HISS": 2.93, "r²SCAN": 3.17}, "at the conduction edge": {"HSE06": 3.44, "HISS": 3.74, "r²SCAN": 3.59}}}, "reaction_energy_at_mid-gap_eV": {"exchanging atoms with Cl₂ molecules": {"HSE06": -1.52, "HISS": -1.73, "r²SCAN": -1.87}, "from HCl, giving off 1/2 H₂": {"HSE06": -0.54, "HISS": -0.71, "r²SCAN": -0.9}}, "effect on the gap of GaAs": {"bare, it has a deep level in the gap; with the passivant, it has a deep level in the gap, with a charge that has rebonded": ["HSE06", "HISS", "TASK"], "bare, it has the charge −1 across the gap, as a fixed charge or an ionised acceptor; with the passivant, it has a deep level in the gap, with a charge that has rebonded": ["r²SCAN"]}, "lowest_held_charges_as_the_Fermi_level_rises_through_that_gap": {"bare": {"HSE06": ["0", "−1"], "HISS": ["0", "−1"], "TASK": ["0", "−1"], "r²SCAN": ["−1"]}, "passivated": {"HSE06": ["−1", "−2"], "HISS": ["−1", "−2"], "TASK": ["−1", "−2"], "r²SCAN": ["−1", "−2"]}}, "charge_transition_levels_eV": {"bare": {"+1/0": {"HSE06": -0.59, "HISS": -0.61, "TASK": -0.85, "r²SCAN": -0.87}, "0/−1": {"HSE06": 0.12, "HISS": 0.33, "TASK": 0.04, "r²SCAN": -0.07}}, "passivated": {"0/−1": {"HSE06": -0.23, "HISS": -0.18, "TASK": -0.5, "r²SCAN": -0.54}, "−1/−2": {"HSE06": 0.45, "HISS": 0.67, "TASK": 0.38, "r²SCAN": 0.23}}}, "agreement_of_the_functionals": {"spread_of_the_binding_energy_at_mid-gap": "0.35 eV, or 12% of HSE06's binding energy", "all_give_the_reaction_with_the_elements_one_sign": true}, "bare_at_mid-gap_in_HSE06": [{"charge": "−1", "net_spin_moment_mu_B": 0, "atoms": [{"atom": "As12", "bonds_angstrom": {"Ga11": 2.421, "Ga10": 2.425, "Ga21": 2.456}, "bond_angles_degrees": [96.4, 103.7, 107.7], "iao_charge": -0.27, "iao_charge_in_the_clean_stack": -0.05}], "largest_move_of_a_host_atom_angstrom": {"within 5 Å": 0.5, "beyond": 0.08}, "localised_orbitals": [{"eV": -0.4, "spin": "both", "filling": 1.0, "share_on_the_near_atoms": 0.51, "largest_shares": {"As12": 0.2, "As9": 0.1, "Ga10": 0.05, "As22": 0.03}}], "included_correction_for_periodic_images_eV": 0.06}], "passivated_in_HSE06": [{"charge": "0", "net_spin_moment_mu_B": 0, "atoms": [{"atom": "Cl218", "bonds_angstrom": {"As12": 2.351, "Hf198": 2.693}, "bond_angles_degrees": [130.8], "iao_charge": -0.2}, {"atom": "As12", "bonds_angstrom": {"Cl218": 2.351, "Ga11": 2.482, "Ga10": 2.521, "Ga21": 2.552}, "bond_angles_degrees": [77.3, 96.9, 108.2, 118.6, 122.2, 131.0], "iao_charge": 0.16, "iao_charge_in_the_clean_stack": -0.05}], "new_bonds_angstrom": {"As12–Cl218": 2.35, "Hf198–Cl218": 2.69}, "largest_move_of_a_host_atom_angstrom": {"within 5 Å": 0.29, "beyond": 0.1}, "localised_orbitals": [{"eV": 1.08, "spin": "both", "filling": 0.0, "share_on_the_near_atoms": 0.82, "largest_shares": {"As12": 0.42, "Cl218": 0.16}}], "included_correction_for_periodic_images_eV": -0.01}, {"charge": "−1", "net_spin_moment_mu_B": 1, "atoms": [{"atom": "Cl218", "bonds_angstrom": {"Hf198": 2.543, "Hf140": 2.798}, "bond_angles_degrees": [82.9], "iao_charge": -0.32}, {"atom": "As12", "bonds_angstrom": {"Ga11": 2.43, "Ga21": 2.449, "Ga10": 2.482}, "bond_angles_degrees": [108.7, 116.7, 117.9], "iao_charge": -0.02, "iao_charge_in_the_clean_stack": -0.05}], "new_bonds_angstrom": {"Hf140–Cl218": 2.8, "Hf198–Cl218": 2.54}, "largest_move_of_a_host_atom_angstrom": {"within 5 Å": 0.35, "beyond": 0.12}, "hirshfeld_spins": {"As12": 0.64}, "hyperfine_couplings_MHz": [{"atom": "As12", "isotope": "As-75", "isotropic": 188.7, "principal_values": [-41.1, -39.8, 647.0]}, {"atom": "Ga11", "isotope": "Ga-69", "isotropic": -86.9, "principal_values": [-90.1, -89.2, -81.4]}, {"atom": "As32", "isotope": "As-75", "isotropic": 42.5, "principal_values": [24.7, 26.3, 76.6]}, {"atom": "Ga21", "isotope": "Ga-69", "isotropic": -63.0, "principal_values": [-66.4, -64.7, -57.9]}], "localised_orbitals": [{"eV": 0.93, "spin": "down", "filling": 0.0, "share_on_the_near_atoms": 0.71, "largest_shares": {"As12": 0.53}}], "included_correction_for_periodic_images_eV": 0.03}, {"charge": "−2", "net_spin_moment_mu_B": 0, "atoms": [{"atom": "Cl218", "bonds_angstrom": {"Hf198": 2.561, "Hf140": 2.726}, "bond_angles_degrees": [84.0], "iao_charge": -0.3}, {"atom": "As12", "bonds_angstrom": {"Ga21": 2.405, "Ga11": 2.405, "Ga10": 2.443}, "bond_angles_degrees": [99.9, 106.3, 107.2], "iao_charge": -0.23, "iao_charge_in_the_clean_stack": -0.05}], "new_bonds_angstrom": {"Hf140–Cl218": 2.73, "Hf198–Cl218": 2.56}, "largest_move_of_a_host_atom_angstrom": {"within 5 Å": 0.45, "beyond": 0.15}, "localised_orbitals": [{"eV": 0.0, "spin": "both", "filling": 1.0, "share_on_the_near_atoms": 0.49, "largest_shares": {"As12": 0.32, "As22": 0.06, "As32": 0.05}}], "included_correction_for_periodic_images_eV": 0.19, "near_atoms_angstrom": {"As12": [-0.42, -0.27, 0.79], "Ga10": [1.09, 1.65, 0.96], "Cl218": [0.18, 0.99, -2.02], "Ga11": [0.91, -2.25, 1.07], "O161": [-1.91, -1.51, -1.57], "O108": [2.6, 1.31, -0.39], "O109": [2.22, -2.34, -0.51], "Ga21": [-1.68, -0.32, 2.84], "Hf152": [3.22, -0.55, -0.97], "Hf198": [-1.61, -0.45, -3.16], "As9": [-0.45, 3.56, 0.48], "O176": [2.74, -0.56, -2.88], "O126": [0.22, -1.0, -3.98], "O138": [-2.32, 1.47, -3.08], "As22": [2.44, 1.69, 2.99], "As23": [2.43, -2.41, 2.97], "Hf140": [1.63, 0.44, -4.26], "O144": [2.61, 2.02, -3.32], "As32": [-0.41, -0.36, 4.93]}}], "higher_forms_with_the_passivant": {"charge 0": {"r²SCAN": [{"eV_higher": 1.07, "net_spin_moment_mu_B": 0, "new_bonds_angstrom": {"Ga11–Cl218": 2.44, "As12–Cl218": 2.39, "Hf152–Cl218": 2.7}, "broken_bonds_angstrom": {"Ga11–As12": 3.97}}]}}, "run_times": ["r²SCAN relaxation in our DFT code, 6 runs (216 to 217 atoms): 142 to 659 s each on 16 vCPUs (AMD EPYC, Intel Xeon).", "search of the defect's forms with the learned potential PET-MAD, 3 runs (216 to 217 atoms): 193 to 240 s each on 16 vCPUs (AMD EPYC, Intel Xeon).", "r²SCAN single point with a search for lower states in our DFT code, 4 runs (216 to 217 atoms): 215 to 704 s each on 32 vCPUs (AMD EPYC, Intel Xeon).", "r²SCAN rough single points on the proposed forms in our DFT code, 5 runs (216 to 217 atoms): 90 to 370 s each on 16 vCPUs (AMD EPYC 9755, Intel Xeon).", "r²SCAN relaxation in our DFT code, 3 runs (216 atoms): 302 to 661 s each on 32 vCPUs (AMD EPYC, AMD EPYC 9755, Intel Xeon).", "HSE06 relaxation in our DFT code, 4 runs (216 to 217 atoms): 416 to 2,425 s each on 32 vCPUs (AMD EPYC, Intel Xeon).", "HSE06 single point with a search for lower states in our DFT code, 7 runs (216 to 217 atoms): 65 to 80 s each on one H100.", "HISS single point with a search for lower states in our DFT code, 6 runs (216 to 217 atoms): 90 to 95 s each on one H100.", "HISS single point with a search for lower states in our DFT code (217 atoms): 97 s on one H200.", "TASK single point with a search for lower states in our DFT code, 6 runs (216 to 217 atoms): 19 to 21 s each on one H100.", "TASK single point with a search for lower states in our DFT code (217 atoms): 24 s on one H200.", "r²SCAN relaxation in our DFT code, 12 runs (217 atoms): 15 to 36 s each on one H100.", "relaxations with a learned potential, and not DFT, 6 runs (217 atoms): 5 to 10 s each on one shared H100.", "r²SCAN single point with a search for lower states in our DFT code, 3 runs (217 atoms): 19 to 25 s each on one H100.", "HSE06 relaxation in our DFT code, 3 runs (217 atoms): 24 to 36 s each on one H100."]}